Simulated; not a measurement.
{"formula": "Ba4SrIn5Sn", "space_group": "P-6m2", "property": "orbital make-up of the electronic states", "method": {"name": "r²SCAN, with Löwdin's projections of the states", "program": "our DFT code", "known_error": "In our tests on 61 crystals, our DFT code and VASP agreed within 0.05 eV on a centre and 1 point on a share nine times in ten, but another choice of orbitals often changes a share by 10 to 60% of itself, and typically moves a centre by 0.1 eV, or by 0.3 for an early metal's d and 0.7 for a metal's p."}, "notes": ["Our DFT code projects the states on free atoms' orbitals, made orthogonal by Löwdin's method, and our own script averages over energy, so counts and shares are approximate.", "A shell's centre is the mean energy of the middle 80% of its filled states, over all its element's atoms, and its marks are the means around their 10% and 90% points. Its count includes its share of the bonds, so a formally empty shell has one too.", "Energies are from the Fermi level, and states are counted down to −17 eV. A shell may have gaps between its marks, so its centre is a mean and needn't be a level. Weight in a distant band can pull a mark far out, and the centre too.", "Densities of states are of both spins, and are converged to about 5%, except beside narrow peaks and in dips. Those at the Fermi level are averaged over about 0.1 eV, so beside a steep edge they take in its tail.", "The rest of the states lies in shells that aren't named, such as most elements' outer s, or in no orbital, as between the atoms. Most metals' empty p shells aren't projected on, so their neighbours' counts and shares take in part of that weight.", "The empty d shells of Ba and Sr are projected on for the shares, and not for the counts.", "The d shells of Ba and Sr are wide enough to take in part of the neighbours' states, so their weight at the Fermi level can be too high.", "These states are calculated without spin–orbit coupling, which would split Ba 5p, In 5p and Sn 5p."], "structure": {"cell": {"a": 6.294, "c": 11.375}, "sites": [["Ba", "2g", 0, 0, 0.3225], ["Ba", "2h", "1/3", "2/3", 0.1959], ["Sr", "1e", "2/3", "1/3", 0], ["In", "2i", "2/3", "1/3", 0.2982], ["In", "3k", 0.4917, 0.5083, 0.5], ["Sn", "1a", 0, 0, 0]], "relaxed_in": "r²SCAN", "starting_structure": "a calculated one from the Open Quantum Materials Database"}, "values": {"filled_shells": {"Ba 5p": {"electrons_per_atom": 6.0, "centre_eV": -14.33, "lower_mark_eV": -14.8, "upper_mark_eV": -13.9}, "In 5s": {"electrons_per_atom": 1.3, "centre_eV": -5.25, "lower_mark_eV": -8.0, "upper_mark_eV": -2.5}, "In 5p": {"electrons_per_atom": 2.6, "centre_eV": -2.16, "lower_mark_eV": -7.3, "upper_mark_eV": -0.4}, "Sn 5s": {"electrons_per_atom": 1.7, "centre_eV": -6.34, "lower_mark_eV": -6.5, "upper_mark_eV": -5.8}, "Sn 5p": {"electrons_per_atom": 4.2, "centre_eV": -0.93, "lower_mark_eV": -1.7, "upper_mark_eV": -0.3}}, "states_at_the_fermi_level_per_eV_per_atom": 0.31, "mean_states_per_eV_per_atom_in_ranges_from_the_fermi_level": {"−1.5 to 0 eV": 0.74, "−0.3 to 0 eV": 0.51, "0 to 0.3 eV": 0.26, "0 to 1.5 eV": 0.55}, "shares_at_the_fermi_level_percent": {"In 5p": 39, "Ba 5d": 35, "Sn 5p": 13, "Sr 4d": 4, "In 5s": 3, "the rest": 6}, "states_at_the_fermi_level_per_eV_per_atom_of_its_element": {"Ba 5d": 0.3, "Sr 4d": 0.14, "In 5s": 0.02, "In 5p": 0.27, "Sn 5s": 0.005, "Sn 5p": 0.43}}, "ground_state": {"method": "r²SCAN", "program": "our DFT code", "energy_above_hull_meV_per_atom": 50, "magnetic_order": "none"}, "notes_on_the_results": {"notes": ["Within 1.5 eV of the Fermi level the density of states, per eV and atom and averaged over about 0.1 eV, is highest (1.06) at −0.80 eV. It stays above half of that from −1.68 to −0.18 eV, which reaches beyond those 1.5 eV. Within 1.5 eV of the Fermi level it is lowest (0.18) at +0.35 eV."]}, "run_times": {"this_property": ["Our DFT code, r²SCAN single point with density of states, 2 runs (11 atoms, 147 k-points, 864-point k-mesh for the density of states): 37 to 41 s each on 16 vCPUs (AMD EPYC).", "Of these, the runs added for the analysis of the shells (methods run: r²SCAN) used 9.9 vCPU-minutes.", "Of these, the runs added for the analysis of the Fermi level (methods run: r²SCAN) used 11 vCPU-minutes.", "A calculation may also rest on runs that weren't added for it."]}}